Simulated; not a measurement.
{"material": "amorphous SiO₂/largely crystalline HfO₂ with an oxide layer of U, at 3.6×10¹⁴ cations/cm²", "family": "thinner and thicker dipole layers between amorphous silica and largely crystalline hafnia", "design": {"dopant": "U", "codopant": null, "share": 50, "cations": 4}, "added_cations_1e14_per_cm2": {"U": 3.63}, "method": "Learned potentials made this structure. NEP89 quenched the two films, and PET-MAD relaxed them, and then, with every mass set to 25 u, melted the middle of the stack at 5000 K, held it at 3200 K for 4.5 ps, cooled it to 1400 K in 9 ps and then to 100 K, and relaxed it. r²SCAN at 500 eV (PAW, Γ point, dipole correction) then relaxed it for up to 12 steps, towards 0.12 eV/Å. Atoms tagged 0 stayed where the potentials put them, and those tagged 2 moved as one body. The undoped stacks' and crystalline oxides' values were calculated beforehand in the DFT code, with the same PAW files. A threshold shift is the vacuum step of a blank, which is the same stack with a layer of HfO₂, less this stack's. The blank's layer has as many cations as this one. What HSE06 adds to the blank is taken from a blank with eight. No cell was tested for whether bonds still join the silica to the hafnia.", "check_against_measurements": "At this dose the method failed its check. With La, Al and Y, mean shifts from the blank were 0.165 V off, where predicting no shift gives 0.166, though the three came out in the measured order. From the stack with no layer, which wasn't the check's zero, they were 0.05 V off. The measured values were interpolated or scaled from other doses, and the other elements and quantities are unchecked at this one. No measured shift was compared for U.", "limits": "There is no silicon channel, gate metal or fixed charge, and the layer was put at the interface by hand. The potentials have no explicit long-range electrostatics. PET-MAD's energies favour large dipoles more than r²SCAN's do, so it probably exaggerates differences between layers. The slab's free faces can set its gap. The melt's height is fixed by an assumed volume for each oxide, which the added thickness mostly repeats.", "note": "This is one small glass. Its step scatters from glass to glass by 0.6 to 1.2 V, depending on the layer, so only the mean of many is a prediction. A state's shares are as the DFT code divides it among the atoms, and another division would give other shares.", "zero_of_the_shifts": "The blank only adds HfO₂ to HfO₂, which should shift nothing, yet its vacuum step lies 0.21 ± 0.05 V from that of the stack with no layer, for an unknown cause. So the zero of these shifts is unsure by about that much, and those from the blank were mostly more negative than the measured ones.", "threshold_shift_of_all_cells_V": {"mean": -0.295, "standard_error": 0.068, "cells": 122, "mean_from_the_stack_with_no_layer": -0.094}, "r2SCAN": {"vacuum_step_hafnia_less_silica_eV": -0.044, "slab_gap_eV": 0.698, "highest_filled_state_shares": {"O": 0.96, "Si": 0.0, "Hf": 0.04, "U": 0.0}, "lowest_empty_state_shares": {"O": 0.09, "Si": 0.0, "Hf": 0.0, "U": 0.9}, "threshold_shift_V": -0.615, "largest_force_left_eV_per_angstrom": 0.143, "dopants": {"U": {"effective_coordination_number": 4.13, "oxygen_bond_angstrom": 2.002, "share_of_its_oxygens_on_Si": 0.42, "share_of_its_oxygens_on_Hf": 0.53}}, "Si_O_Si_bridges": 39, "oxygens_on_one_Si": 18, "O_O_bonds": 0}, "structure_from_the_learned_potentials": {"cell_angstrom": [10.5, 10.5, 29.0], "elements": "O O Si O O Si O O O O Si Si O Si O O Si Si Si O Si O O O Si Si O O O O Si Si O O O O Si O O O O O Si O Si Si O Si O O O O Si O O O O O O O O Si O Si Si Si O O Si O O O O O Hf O O O O O O Hf Hf Hf Hf O Hf Hf O O O O O O O Hf O Hf O O O O O O Hf O Hf Hf O O Hf O Hf O O O O O Hf Hf Hf O O Hf O O O Hf O O O Hf Hf O O Hf O O O O Hf Hf O O O U O U U O O O O O U O O O O O", "tags": "1001110011011110011100101001010001101000000101000011000101100111111101012112212121111221111122222121122112221122212211111111222211122122121122221111111111111111", "positions_angstrom": [[8.199, 5.174, 14.86], [4.109, 6.675, 7.603], [1.584, 4.051, 8.126], [9.244, 0.532, 11.756], [6.443, 3.991, 10.958], [1.271, 4.974, 11.212], [2.352, 7.379, 5.85], [8.678, 5.124, 7.743], [4.485, 2.689, 9.73], [8.774, 3.368, 9.818], [1.629, 8.667, 6.57], [8.434, 6.0, 18.776], [8.341, 9.108, 16.009], [1.68, 9.561, 9.519], [4.651, 0.028, 10.448], [1.655, 8.47, 8.197], [7.398, 9.168, 8.659], [4.111, 9.204, 11.264], [7.701, 0.177, 11.37], [1.576, 3.786, 12.29], [3.836, 0.393, 6.428], [2.869, 3.189, 7.658], [8.677, 7.51, 18.284], [0.127, 3.354, 7.962], [3.817, 6.339, 11.739], [7.943, 5.652, 6.379], [7.91, 9.407, 5.559], [9.798, 10.062, 14.09], [6.96, 10.434, 7.739], [4.603, 7.641, 11.112], [5.672, 6.67, 8.023], [6.789, 10.482, 6.118], [5.194, 10.15, 5.878], [2.222, 0.675, 9.622], [4.346, 9.556, 12.828], [5.534, 3.272, 6.784], [9.29, 8.662, 14.746], [0.074, 8.82, 6.082], [6.182, 8.06, 8.719], [6.534, 6.389, 6.692], [7.602, 4.289, 5.507], [2.514, 9.981, 6.176], [3.943, 3.288, 6.429], [2.588, 8.993, 10.755], [9.007, 8.393, 6.285], [5.775, 9.596, 13.629], [3.984, 0.674, 8.034], [2.973, 6.073, 6.597], [8.116, 2.613, 7.41], [3.692, 1.853, 5.674], [10.279, 5.561, 11.376], [1.652, 4.414, 9.728], [9.042, 3.619, 8.258], [3.614, 4.779, 5.775], [7.008, 1.477, 5.474], [4.154, 5.025, 10.88], [8.846, 6.849, 5.732], [0.239, 9.566, 10.216], [9.347, 0.084, 18.522], [8.65, 8.45, 7.884], [5.913, 5.393, 8.991], [3.84, 1.157, 9.535], [7.165, 1.652, 11.082], [7.802, 3.159, 11.108], [1.277, 2.775, 13.538], [5.212, 4.219, 9.998], [8.946, 7.663, 13.531], [5.954, 7.794, 17.323], [7.038, 2.917, 6.244], [7.752, 9.676, 10.114], [1.665, 5.462, 7.348], [10.4, 3.138, 14.291], [0.562, 5.871, 23.52], [0.025, 8.048, 15.617], [0.323, 4.12, 18.948], [8.202, 7.612, 21.511], [5.482, 0.617, 21.706], [6.021, 8.193, 14.476], [8.246, 2.361, 23.465], [8.73, 2.286, 16.616], [0.556, 2.371, 23.525], [2.611, 9.208, 17.299], [9.954, 8.847, 17.64], [9.087, 5.62, 12.97], [9.494, 3.897, 15.899], [0.555, 9.374, 23.526], [6.954, 4.112, 23.092], [5.384, 7.57, 19.184], [6.602, 0.428, 17.95], [0.954, 10.366, 17.213], [2.733, 10.497, 18.948], [4.414, 9.99, 17.044], [8.202, 4.11, 21.507], [8.246, 9.357, 23.471], [5.481, 4.117, 21.702], [1.704, 7.622, 23.097], [0.232, 0.619, 21.709], [0.791, 0.726, 19.138], [2.952, 7.628, 21.51], [6.95, 3.188, 18.765], [9.03, 4.88, 17.722], [8.202, 0.609, 21.513], [5.481, 7.62, 21.704], [4.6, 2.375, 19.869], [1.706, 7.432, 19.695], [0.229, 7.622, 21.71], [4.366, 2.368, 21.992], [6.952, 7.612, 23.096], [5.104, 9.45, 19.871], [6.859, 5.882, 19.186], [1.702, 0.622, 23.1], [8.251, 5.856, 23.466], [9.617, 2.366, 21.994], [3.413, 7.858, 18.669], [5.805, 2.365, 23.52], [2.998, 9.373, 23.47], [1.598, 2.539, 18.78], [0.428, 9.109, 19.708], [4.623, 0.649, 18.8], [8.156, 1.716, 18.374], [5.461, 4.185, 19.454], [1.172, 7.714, 17.726], [2.644, 5.537, 15.821], [6.314, 9.548, 16.45], [2.953, 4.12, 21.506], [3.003, 5.872, 23.461], [3.0, 2.375, 23.468], [9.619, 5.866, 21.994], [1.568, 5.523, 19.488], [4.126, 6.243, 13.336], [3.871, 1.993, 17.129], [9.615, 9.369, 21.997], [6.951, 0.612, 23.097], [4.116, 4.453, 17.948], [5.809, 5.866, 23.516], [4.37, 5.869, 21.988], [9.539, 5.689, 19.926], [0.231, 4.117, 21.708], [4.497, 5.938, 19.976], [2.936, 8.3, 15.404], [1.707, 4.119, 23.095], [4.365, 9.369, 21.995], [5.804, 9.365, 23.523], [2.952, 0.626, 21.513], [0.422, 5.782, 14.086], [0.336, 9.992, 12.34], [9.721, 2.385, 19.697], [1.806, 6.969, 14.668], [3.024, 3.601, 16.586], [2.191, 6.289, 11.655], [1.316, 1.261, 12.92], [0.75, 4.034, 16.91], [6.989, 6.172, 12.723], [5.331, 4.842, 15.557], [6.121, 5.958, 14.368], [8.477, 3.756, 12.416], [6.918, 9.86, 12.504], [5.903, 0.155, 14.807], [2.439, 2.915, 14.712], [1.366, 8.558, 13.16]]}, "structure_after_r2SCAN": {"cell_angstrom": [10.5, 10.5, 29.0], "elements": "O O Si O O Si O O O O Si Si O Si O O Si Si Si O Si O O O Si Si O O O O Si Si O O O O Si O O O O O Si O Si Si O Si O O O O Si O O O O O O O O Si O Si Si Si O O Si O O O O O Hf O O O O O O Hf Hf Hf Hf O Hf Hf O O O O O O O Hf O Hf O O O O O O Hf O Hf Hf O O Hf O Hf O O O O O Hf Hf Hf O O Hf O O O Hf O O O Hf Hf O O Hf O O O O Hf Hf O O O U O U U O O O O O U O O O O O", "tags": "1001110011011110011100101001010001101000000101000011000101100111111101012112212121111221111122222121122112221122212211111111222211122122121122221111111111111111", "positions_angstrom": [[8.319, 5.037, 14.882], [4.109, 6.675, 7.603], [1.584, 4.051, 8.126], [9.199, 0.146, 12.088], [6.516, 3.881, 10.878], [1.327, 4.77, 11.268], [2.352, 7.379, 5.85], [8.678, 5.124, 7.743], [4.484, 2.634, 9.735], [8.842, 3.344, 9.818], [1.629, 8.667, 6.57], [8.581, 5.552, 18.642], [8.491, 8.802, 15.929], [1.652, 9.538, 9.525], [4.581, -0.048, 10.472], [1.655, 8.47, 8.197], [7.398, 9.168, 8.659], [4.038, 9.144, 11.322], [7.734, 0.052, 11.412], [1.627, 3.492, 12.246], [3.836, 0.393, 6.428], [2.869, 3.189, 7.658], [8.731, 7.086, 18.189], [0.127, 3.354, 7.962], [3.9, 6.204, 11.846], [7.943, 5.652, 6.379], [7.91, 9.407, 5.559], [10.271, 9.853, 14.312], [6.96, 10.434, 7.739], [4.539, 7.583, 11.21], [5.672, 6.67, 8.023], [6.789, 10.482, 6.118], [5.194, 10.15, 5.878], [2.203, 0.619, 9.587], [4.236, 9.53, 12.89], [5.534, 3.272, 6.784], [9.549, 8.447, 14.753], [0.074, 8.82, 6.082], [6.182, 8.06, 8.719], [6.534, 6.389, 6.692], [7.602, 4.289, 5.507], [2.514, 9.981, 6.176], [3.943, 3.288, 6.429], [2.512, 8.933, 10.796], [9.007, 8.393, 6.285], [5.706, 9.553, 13.596], [3.984, 0.674, 8.034], [2.973, 6.073, 6.597], [8.116, 2.613, 7.41], [3.692, 1.853, 5.674], [10.357, 5.415, 11.42], [1.709, 4.366, 9.735], [9.042, 3.619, 8.258], [3.614, 4.779, 5.775], [7.008, 1.477, 5.474], [4.236, 4.955, 10.91], [8.846, 6.849, 5.732], [0.21, 9.505, 10.244], [9.522, -0.357, 18.428], [8.65, 8.45, 7.884], [5.913, 5.393, 8.991], [3.822, 1.108, 9.546], [7.354, 1.56, 11.094], [7.882, 3.092, 11.099], [1.368, 2.378, 13.431], [5.253, 4.163, 9.982], [9.231, 7.722, 13.338], [6.104, 7.166, 16.867], [7.038, 2.917, 6.244], [7.818, 9.634, 10.104], [1.665, 5.462, 7.348], [10.47, 2.651, 14.176], [0.81, 5.318, 23.379], [0.134, 7.604, 15.603], [0.404, 3.672, 18.812], [8.45, 7.059, 21.371], [5.73, 0.063, 21.566], [6.053, 8.121, 14.363], [8.494, 1.807, 23.325], [8.826, 1.971, 16.463], [0.804, 1.818, 23.384], [2.744, 8.68, 17.219], [10.094, 8.378, 17.607], [9.092, 5.527, 12.967], [9.589, 3.576, 15.687], [0.803, 8.82, 23.386], [7.202, 3.558, 22.952], [5.53, 6.99, 18.882], [6.768, 0.005, 17.829], [1.113, 9.864, 17.144], [2.901, 9.991, 18.849], [4.615, 9.374, 17.04], [8.45, 3.556, 21.367], [8.494, 8.804, 23.331], [5.729, 3.563, 21.562], [1.952, 7.069, 22.957], [0.479, 0.066, 21.568], [0.958, 0.209, 19.063], [3.2, 7.074, 21.37], [7.235, 2.7, 18.844], [9.224, 4.465, 17.589], [8.45, 0.055, 21.372], [5.729, 7.066, 21.564], [4.78, 1.83, 19.713], [1.867, 6.879, 19.623], [0.477, 7.068, 21.57], [4.614, 1.814, 21.852], [7.2, 7.059, 22.955], [5.353, 8.821, 19.696], [7.0, 5.367, 18.944], [1.95, 0.068, 22.96], [8.499, 5.303, 23.326], [9.865, 1.813, 21.854], [3.561, 7.302, 18.542], [6.053, 1.812, 23.379], [3.245, 8.82, 23.33], [1.809, 2.074, 18.436], [0.571, 8.627, 19.624], [4.826, 0.058, 18.771], [8.344, 1.271, 18.2], [5.616, 3.632, 19.296], [1.297, 7.224, 17.688], [2.71, 5.1, 15.632], [6.444, 9.187, 16.294], [3.201, 3.566, 21.366], [3.25, 5.318, 23.321], [3.248, 1.821, 23.328], [9.867, 5.312, 21.853], [1.754, 4.975, 19.345], [4.257, 6.063, 13.421], [4.015, 1.362, 16.936], [9.863, 8.815, 21.857], [7.199, 0.058, 22.957], [4.322, 3.821, 17.715], [6.057, 5.312, 23.376], [4.617, 5.315, 21.848], [9.717, 5.23, 19.769], [0.479, 3.563, 21.568], [4.707, 5.405, 19.801], [3.074, 7.811, 15.362], [1.955, 3.566, 22.955], [4.613, 8.816, 21.855], [6.052, 8.811, 23.383], [3.2, 0.072, 21.373], [0.362, 5.353, 14.14], [0.383, 9.604, 12.397], [10.011, 1.888, 19.537], [1.93, 6.479, 14.572], [2.933, 2.882, 16.658], [2.264, 6.029, 11.847], [1.39, 0.905, 12.68], [0.874, 3.647, 16.741], [7.063, 6.1, 12.932], [5.549, 4.473, 15.424], [6.197, 5.963, 14.666], [8.52, 3.678, 12.426], [6.74, 9.78, 12.391], [5.967, 0.011, 14.84], [2.513, 2.39, 14.612], [1.496, 8.181, 13.187]]}, "run_times": ["melt and quench of 2 cells with the learned potential PET-MAD, 64 runs (160 atoms): 1,976 to 4,891 s each on 4 vCPUs (AMD EPYC, Intel Xeon).", "r²SCAN relaxation, 128 runs (160 atoms): 357 to 4,882 s each on 16 vCPUs (AMD EPYC, Intel Xeon).", "HSE06 single point, 4 runs (160 atoms): 571 to 777 s each on 16 vCPUs (AMD EPYC)."]}